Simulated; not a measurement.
{"formula": "TbOs2", "space_group": "P6_3/mmc", "property": "Mössbauer parameters", "of": {"nucleus": "189Os"}, "method": {"name": "r²SCAN", "program": "our DFT code", "known_error": "These runs use's own PAW data, which differ from the ground state's."}, "notes": ["The parameters are for atoms at rest. Velocities are for the γ ray of 36.2 keV. The coupling is eQVzz, for the ground level's tabulated quadrupole moment Q of +860 mb (Stone, IAEA, INDC(NDS)-0833, 2021). A site's number counts its element's sites in the structure's order.", "The isomer shift is against a source of ¹⁸⁹Ir, from the density at the nucleus by a straight line that is fitted to the measured shifts of 5 sites. So few sites, none of them in an alloy, make the known error itself unsure, and three of them are complex ions, which we calculated in salts of our own choice. We haven't compared this nucleus's calculated couplings with measured ones. Any hyperfine field from the 4f moments of Tb is left out.", "Spin–orbit coupling is left out, which can move the gradients at and beside Os. In our tests it moved some heavy elements' by next to nothing, and Bi's in Bi₂Se₃ by over half.", "The remaining notes are on the crystal's structure and ground state.", "Tb is calculated as trivalent, with its 4f electrons held in the core, so their moment and levels are left out. Its PAW file is pslibrary's, regenerated with an added f projector that was set by agreement with VASP.", "The ground state's values with spin–orbit coupling are our DFT code's without it, plus the changes that VASP finds in r²SCAN, since our DFT code can't add it with our PAW files that hold 4f electrons in the core."], "values": {"sites": {"Os1": {"isomer_shift_mm_per_s": -1.06, "quadrupole_coupling_mm_per_s": -15.93, "Vzz_1e21_V_per_m2": -22.4, "asymmetry": 0, "Vzz_axis": "along c"}, "Os2": {"isomer_shift_mm_per_s": -1.59, "quadrupole_coupling_mm_per_s": -11.03, "Vzz_1e21_V_per_m2": -15.5, "asymmetry": 0.19, "Vzz_axis": "at right angles to c"}}, "mean_isomer_shift_mm_per_s": -1.46}, "structure": {"cell": {"a": 5.268, "c": 8.936}, "sites": [["Tb", "4f", "1/3", "2/3", 0.0654], ["Os", "2a", 0, 0, 0], ["Os", "6h", 0.8292, 0.6584, 0.25]], "relaxed_in": "r²SCAN", "starting_structure": "a calculated one from the Materials Project"}, "ground_state": {"method": "r²SCAN", "program": "our DFT code", "energy_above_hull_meV_per_atom": 0, "magnetic_order_without_4f_moments": "none"}, "notes_on_the_results": {"notes": ["By Löwdin's projections in our DFT code, Os1's d orbitals hold 6.99 electrons, and dxy + dx²−y² − (dxz + dyz)/2 − dz² is +0.20, with z along the axis of Vzz; Os2's d orbitals hold 6.93 electrons, and dxy + dx²−y² − (dxz + dyz)/2 − dz² is +0.23, with z along the axis of Vzz. These counts move charge from anions to cations, so they compare only between sites with like neighbours, and to about 0.03 electron. A positive imbalance makes Vzz more positive, but uneven p orbitals, which aren't counted, often outweigh it.", "The remaining notes are on the crystal's structure and ground state.", "An estimate puts this formula's other structure higher. It rests on a stored DFT result in VASP's r²SCAN+rVV10, shifted by a fit to the scale of our DFT code's r²SCAN. Only the shift depends on a structure that a learned potential relaxed."]}, "run_times": {"this_property": ["Our DFT code, r²SCAN single point with electric field gradients (12 atoms, 1,008 k-points): 96 s on 4 vCPUs (Intel Xeon).", "Our DFT code, r²SCAN single point with electric field gradients on a coarser k-mesh as a check (12 atoms, 600 k-points): 34 s on 4 vCPUs (Intel Xeon).", "Our DFT code, r²SCAN single point (12 atoms, 600 k-points): 29 s on 4 vCPUs (AMD EPYC).", "Together these used 11 vCPU-minutes."]}}